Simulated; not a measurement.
{"formula": "MgZn6Ga", "space_group": "Pmm2", "property": "optical response and colour of a metal", "method": {"name": "r²SCAN", "program": "dft", "known_error": "In our tests on 21 metals, its reflectance near 633 nm missed the measured one by 4 percentage points in the median, but by 19 to 28 in copper, TiN and AuAl₂, and in an earlier test by 38 in VN."}, "notes": ["The spectrum is that of independent particles, without local fields or spin–orbit coupling. The free electrons' damping isn't calculated, but taken as 0.1 eV. The transitions between bands are smeared by 0.1 eV, and their lifetimes, which would smooth peaks and dips, are left out.", "A reflectance is a flat surface's at normal incidence, and the colour is that of its mirror reflection in daylight. They and ε are means over polarisations. The film is free-standing and has that mean ε, and the sunlight is AM1.5G. The sphere is far smaller than the wavelength, and a value for a range is a mean over photon energy. The dip is the lowest clear local minimum from 390 to 750 nm, and its place is only rough.", "The lowest plasmon is taken as the first energy at which ε₁ rises through zero with an ε₂ under 2, or under 5 if that zero is sharp. The strongest peak of energy loss can lie far higher. Over 8 eV ε₁ often grazes zero, so the plasmon can be many eV wide, and another zero could have counted. Its energy hasn't been tested against measurement."], "caution": "The crystal's structure or ground state is in some doubt; see the notes after the results.", "structure": {"cell": {"a": 4.19, "b": 5.251, "c": 5.828}, "sites": [["Mg", "1a", 0, 0, 0], ["Zn", "1b", 0, 0.5, 0.1665], ["Zn", "1c", 0.5, 0, 0.658], ["Zn", "2g", 0, 0.2585, 0.5575], ["Zn", "2h", 0.5, 0.2404, 0.2409], ["Ga", "1d", 0.5, 0.5, 0.813]], "relaxed_in": "r²SCAN", "starting_structure": "a calculated one from the Alexandria database"}, "values": {"unscreened_plasma_energy_of_free_electrons_eV": 7.7, "least_unscreened_plasma_energy_over_polarisations_eV": 6.96, "polarisation_of_plasmon_and_onset": "along c", "lowest_plasmon_eV": 12.32, "interband_onset_eV": null, "reflectance_percent": {"450 nm": 83, "550 nm": 78, "633 nm": 79, "650 nm": 79}, "permittivity_at_633_nm": {"ε1": -29, "ε2": 32}, "dip_in_reflectance": {"wavelength_nm": 570, "reflectance_percent": 78}, "interband_ε2": {"0.5 eV": 124, "0.75 eV": 68, "1 eV": 50, "1.25 eV": 51, "1.5 eV": 47, "2 eV": 30, "3 eV": 9.9, "5 eV": 1.8}, "plasmonic_quality_−ε1/ε2_at_633_nm": 0.91, "colour_CIELAB": {"L*": 91, "a*": 1, "b*": -3, "C*": 3}, "sunlight_absorbed_by_an_opaque_piece_percent": 19, "daylight_through_a_10_nm_film_percent": 10, "width_of_hyperbolic_range_eV": 0.0, "absorption_of_a_small_sphere_in_water_um2_per_um3": {"400 to 700 nm": 5.6, "700 to 1350 nm": 2.1}, "mean_interband_ε2_from_800_to_2500_nm": 62}, "ground_state": {"method": "r²SCAN", "program": "dft", "energy_above_hull_meV_per_atom": 86, "magnetic_order": "none"}, "notes_on_the_results": {"notes": ["The free electrons' plasma energy is 7.70 eV (7.7 along a, 7.0 along b and 8.4 along c). The plasmon is given for light polarised along c, where the crystal conducts best. With the transitions between bands, the lowest plasmon lies at 12.32 eV, where that polarisation's ε₁ rises through zero and ε₂, with the free electrons' part, is 0.54.", "For light polarised along c, the ε₂ of the transitions between bands is already over 1 at 0.3 eV, the lowest energy that is looked at, so no onset is given. A clear window, in which it stays under 1 just above the plasmon, is looked for only where the plasmon lies under 5 eV.", "At 633 nm, depending on the polarisation, it reflects 75% along a, 79% along b and 83% along c, a contrast of 8 points.", "The absorption of a small sphere of it in water has no strong, clear peak between 0.5 and 5 eV, but rises to 73 μm² per μm³ by 5 eV. The sphere's plasmon needs ε₁ near −3.5 and a small ε₂.", "The remaining notes are on the crystal's structure and ground state.", "The crystal's relaxation moved far from the starting structure."]}, "run_times": {"this_property": ["r²SCAN single point with independent-particle optics (8 atoms, 480 k-points, 240-point k-mesh for the optics, 89 bands, k·p interpolation between the k-points): 87 s on 4 vCPUs (AMD EPYC)."]}}